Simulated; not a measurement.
{"series": "the reactions of one O vacancy (at O139, a vacancy of O) in a stack of amorphous Al₂O₃ on amorphous InGaZn₄O₇, by the reagent", "what_changes": "the reagent", "about": "These values are gathered from the members' own records, and the series may have further members that aren't given here. A pair of members is compared in the methods that have both. The methods disagree on it if two put it in opposite orders, each by more than any stated margin, and it's otherwise too close to tell if one is within that margin. Signs are counted likewise. A percentage is null where the mean size is within the margin. Agreement between methods doesn't show that they're right.", "quantities": [{"quantity": "the barrier from the start, in eV", "methods_and_checks": [{"for": ["H that leaves", "a proton that strips its H"], "about": "Plane-wave PAW DFT, with waves that fade out about a cutoff of 510 eV and end at 561, the one k-point (¼, ¼, ¼) and 0.01 eV of Gaussian smearing. A learned potential proposed each route, and r²SCAN and HSE06 each relaxed its ends and its elastic band, unless a member's note says otherwise. The other hybrids are single points on HSE06's path, and the other functionals on r²SCAN's. Each member has its own lowest route, so the partner atoms can differ, as well as what the series changes. A route has a start and an end. Each is this route's own local minimum, with the reactants or the products side by side, and their lowest form can lie well under it. Against 10 measured activation energies of H₂'s reaction with dangling bonds and of the H's loss, with zero-point terms, HSE06 was 0.35 eV off on average (16% of their size). That missed our marks, but beat predicting no change between like cases. The others' mean misses were: HISS 0.36 eV (17%), r²SCAN 0.39 eV (18%). At the Si and Ge of a channel, its barriers counted from H₂ in the gas were on average 0.33 eV too low (21%), and its energies to free an H atom 0.48 eV too high (18%). Some of the measured barriers count from H₂ dissolved in the oxide, which could move that first error by 0.1 eV (6%) either way. Those are all in Si, SiGe, SiC or SiO₂, and no other material's, passivant's or step's energy was checked."}, {"for": ["H₂"], "about": "Plane-wave PAW DFT, with waves that fade out about a cutoff of 510 eV and end at 561, the one k-point (¼, ¼, ¼) and 0.01 eV of Gaussian smearing. A learned potential proposed each route, and r²SCAN and HSE06 each relaxed its ends and its elastic band, unless a member's note says otherwise. The other hybrids are single points on HSE06's path, and the other functionals on r²SCAN's. Each member has its own lowest route, so the partner atoms can differ, as well as what the series changes. A route has a start and an end. Each is this route's own local minimum, with the reactants or the products side by side, and their lowest form can lie well under it. A site alone was relaxed once from the clean stack's structure, with no search for lower forms. Against 10 measured activation energies of H₂'s reaction with dangling bonds and of the H's loss, with zero-point terms, HSE06 was 0.35 eV off on average (16% of their size). That missed our marks, but beat predicting no change between like cases. The others' mean misses were: HISS 0.36 eV (17%), r²SCAN 0.39 eV (18%). At the Si and Ge of a channel, its barriers counted from H₂ in the gas were on average 0.33 eV too low (21%), and its energies to free an H atom 0.48 eV too high (18%). Some of the measured barriers count from H₂ dissolved in the oxide, which could move that first error by 0.1 eV (6%) either way. Those are all in Si, SiGe, SiC or SiO₂, and no other material's, passivant's or step's energy was checked."}], "members": [{"member": "H that leaves", "note": "The step is H in the O vacancy → the vacancy + H on a nearby anion, in a cell of charge +1. In r²SCAN another route's end, with the products placed otherwise, lies 0.08 eV under this one's, so the barrier from there is that much higher. The two paths differ in whether Zn43–O89 and Ga11–O108 change, so some of the functionals' spread may come from that.", "HSE06": 1.56, "HISS": 1.61, "r²SCAN": 1.65}, {"member": "H₂", "note": "The step is the O vacancy + H₂ → 2 H on its cations. The two paths differ in whether In21–Zn44, In21–O271, Zn42–O224, In20–O113, In21–O108, Zn44–O120 and In12–O108 change, so some of the functionals' spread may come from that. HSE06's start relaxed to another structure than r²SCAN's, with an atom over 0.7 Å away, so their reaction energies and the barriers from there can't be compared.", "HSE06": 1.12, "HISS": 1.35}, {"member": "a proton that strips its H", "note": "The step is H in the O vacancy + H on a nearby anion → the vacancy + H₂, in a cell of charge +2. In r²SCAN another route's start, with the reactants placed otherwise, lies 0.65 eV under this one's, so the barrier from there is that much higher.", "HSE06": 0.46, "HISS": 0.47, "r²SCAN": 0.38}], "agreement": {"margin": 0.05, "all methods": {"on_each_member's_sign": {"agree": 3, "disagree": 0}, "on_each_pair's_order": {"agree": 3, "disagree": 0}}, "HISS against HSE06": {"on_each_member's_sign": {"agree": 3, "disagree": 0}, "on_each_pair's_order": {"agree": 3, "disagree": 0}, "mean_difference": 0.0967, "mean_absolute_difference_as_percent_of_the_mean_size": 9.2, "mean_absolute_difference_in_changes_between_members_as_percent_of_their_mean_size": 20.0}, "r²SCAN against HSE06": {"on_each_member's_sign": {"agree": 2, "disagree": 0}, "on_each_pair's_order": {"agree": 1, "disagree": 0}, "mean_difference": 0.005, "mean_absolute_difference_as_percent_of_the_mean_size": 8.4, "mean_absolute_difference_in_changes_between_members_as_percent_of_their_mean_size": 15.5}}}, {"quantity": "the reverse barrier, in eV", "methods_and_checks": [{"for": ["H that leaves", "a proton that strips its H"], "about": "Plane-wave PAW DFT, with waves that fade out about a cutoff of 510 eV and end at 561, the one k-point (¼, ¼, ¼) and 0.01 eV of Gaussian smearing. A learned potential proposed each route, and r²SCAN and HSE06 each relaxed its ends and its elastic band, unless a member's note says otherwise. The other hybrids are single points on HSE06's path, and the other functionals on r²SCAN's. Each member has its own lowest route, so the partner atoms can differ, as well as what the series changes. A route has a start and an end. Each is this route's own local minimum, with the reactants or the products side by side, and their lowest form can lie well under it. Against 10 measured activation energies of H₂'s reaction with dangling bonds and of the H's loss, with zero-point terms, HSE06 was 0.35 eV off on average (16% of their size). That missed our marks, but beat predicting no change between like cases. The others' mean misses were: HISS 0.36 eV (17%), r²SCAN 0.39 eV (18%). At the Si and Ge of a channel, its barriers counted from H₂ in the gas were on average 0.33 eV too low (21%), and its energies to free an H atom 0.48 eV too high (18%). Some of the measured barriers count from H₂ dissolved in the oxide, which could move that first error by 0.1 eV (6%) either way. Those are all in Si, SiGe, SiC or SiO₂, and no other material's, passivant's or step's energy was checked."}, {"for": ["H₂"], "about": "Plane-wave PAW DFT, with waves that fade out about a cutoff of 510 eV and end at 561, the one k-point (¼, ¼, ¼) and 0.01 eV of Gaussian smearing. A learned potential proposed each route, and r²SCAN and HSE06 each relaxed its ends and its elastic band, unless a member's note says otherwise. The other hybrids are single points on HSE06's path, and the other functionals on r²SCAN's. Each member has its own lowest route, so the partner atoms can differ, as well as what the series changes. A route has a start and an end. Each is this route's own local minimum, with the reactants or the products side by side, and their lowest form can lie well under it. A site alone was relaxed once from the clean stack's structure, with no search for lower forms. Against 10 measured activation energies of H₂'s reaction with dangling bonds and of the H's loss, with zero-point terms, HSE06 was 0.35 eV off on average (16% of their size). That missed our marks, but beat predicting no change between like cases. The others' mean misses were: HISS 0.36 eV (17%), r²SCAN 0.39 eV (18%). At the Si and Ge of a channel, its barriers counted from H₂ in the gas were on average 0.33 eV too low (21%), and its energies to free an H atom 0.48 eV too high (18%). Some of the measured barriers count from H₂ dissolved in the oxide, which could move that first error by 0.1 eV (6%) either way. Those are all in Si, SiGe, SiC or SiO₂, and no other material's, passivant's or step's energy was checked."}], "members": [{"member": "H that leaves", "note": "The step is H in the O vacancy → the vacancy + H on a nearby anion, in a cell of charge +1. In r²SCAN another route's end, with the products placed otherwise, lies 0.08 eV under this one's, so the barrier from there is that much higher. The two paths differ in whether Zn43–O89 and Ga11–O108 change, so some of the functionals' spread may come from that.", "HSE06": 0.49, "HISS": 0.4, "r²SCAN": 0.48}, {"member": "H₂", "note": "The step is the O vacancy + H₂ → 2 H on its cations. The two paths differ in whether In21–Zn44, In21–O271, Zn42–O224, In20–O113, In21–O108, Zn44–O120 and In12–O108 change, so some of the functionals' spread may come from that. HSE06's start relaxed to another structure than r²SCAN's, with an atom over 0.7 Å away, so their reaction energies and the barriers from there can't be compared.", "HSE06": 1.31, "HISS": 1.55, "r²SCAN": 1.2, "r²SCAN+rVV10": 1.2, "RPBE": 1.09}, {"member": "a proton that strips its H", "note": "The step is H in the O vacancy + H on a nearby anion → the vacancy + H₂, in a cell of charge +2. In r²SCAN another route's start, with the reactants placed otherwise, lies 0.65 eV under this one's, so the barrier from there is that much higher.", "HSE06": 0.44, "HISS": 0.48, "r²SCAN": 0.43}], "agreement": {"margin": 0.05, "all methods": {"on_each_member's_sign": {"agree": 3, "disagree": 0}, "on_each_pair's_order": {"agree": 2, "disagree": 0, "too_close_to_tell": 1}}, "HISS against HSE06": {"on_each_member's_sign": {"agree": 3, "disagree": 0}, "on_each_pair's_order": {"agree": 2, "disagree": 0, "too_close_to_tell": 1}, "mean_difference": 0.0633, "mean_absolute_difference_as_percent_of_the_mean_size": 16.5, "mean_absolute_difference_in_changes_between_members_as_percent_of_their_mean_size": 37.9}, "r²SCAN against HSE06": {"on_each_member's_sign": {"agree": 3, "disagree": 0}, "on_each_pair's_order": {"agree": 2, "disagree": 0, "too_close_to_tell": 1}, "mean_difference": -0.0433, "mean_absolute_difference_as_percent_of_the_mean_size": 5.8, "mean_absolute_difference_in_changes_between_members_as_percent_of_their_mean_size": 11.5}}}, {"quantity": "the reaction energy, in eV", "methods_and_checks": [{"for": ["H that leaves", "a proton that strips its H"], "about": "Plane-wave PAW DFT, with waves that fade out about a cutoff of 510 eV and end at 561, the one k-point (¼, ¼, ¼) and 0.01 eV of Gaussian smearing. A learned potential proposed each route, and r²SCAN and HSE06 each relaxed its ends and its elastic band, unless a member's note says otherwise. The other hybrids are single points on HSE06's path, and the other functionals on r²SCAN's. Each member has its own lowest route, so the partner atoms can differ, as well as what the series changes. A route has a start and an end. Each is this route's own local minimum, with the reactants or the products side by side, and their lowest form can lie well under it. Against 10 measured activation energies of H₂'s reaction with dangling bonds and of the H's loss, with zero-point terms, HSE06 was 0.35 eV off on average (16% of their size). That missed our marks, but beat predicting no change between like cases. The others' mean misses were: HISS 0.36 eV (17%), r²SCAN 0.39 eV (18%). At the Si and Ge of a channel, its barriers counted from H₂ in the gas were on average 0.33 eV too low (21%), and its energies to free an H atom 0.48 eV too high (18%). Some of the measured barriers count from H₂ dissolved in the oxide, which could move that first error by 0.1 eV (6%) either way. Those are all in Si, SiGe, SiC or SiO₂, and no other material's, passivant's or step's energy was checked."}, {"for": ["H₂"], "about": "Plane-wave PAW DFT, with waves that fade out about a cutoff of 510 eV and end at 561, the one k-point (¼, ¼, ¼) and 0.01 eV of Gaussian smearing. A learned potential proposed each route, and r²SCAN and HSE06 each relaxed its ends and its elastic band, unless a member's note says otherwise. The other hybrids are single points on HSE06's path, and the other functionals on r²SCAN's. Each member has its own lowest route, so the partner atoms can differ, as well as what the series changes. A route has a start and an end. Each is this route's own local minimum, with the reactants or the products side by side, and their lowest form can lie well under it. A site alone was relaxed once from the clean stack's structure, with no search for lower forms. Against 10 measured activation energies of H₂'s reaction with dangling bonds and of the H's loss, with zero-point terms, HSE06 was 0.35 eV off on average (16% of their size). That missed our marks, but beat predicting no change between like cases. The others' mean misses were: HISS 0.36 eV (17%), r²SCAN 0.39 eV (18%). At the Si and Ge of a channel, its barriers counted from H₂ in the gas were on average 0.33 eV too low (21%), and its energies to free an H atom 0.48 eV too high (18%). Some of the measured barriers count from H₂ dissolved in the oxide, which could move that first error by 0.1 eV (6%) either way. Those are all in Si, SiGe, SiC or SiO₂, and no other material's, passivant's or step's energy was checked."}], "members": [{"member": "H that leaves", "note": "The step is H in the O vacancy → the vacancy + H on a nearby anion, in a cell of charge +1. In r²SCAN another route's end, with the products placed otherwise, lies 0.08 eV under this one's, so the barrier from there is that much higher. The two paths differ in whether Zn43–O89 and Ga11–O108 change, so some of the functionals' spread may come from that.", "HSE06": 1.07, "HISS": 1.21, "r²SCAN": 1.16}, {"member": "H₂", "note": "The step is the O vacancy + H₂ → 2 H on its cations. The two paths differ in whether In21–Zn44, In21–O271, Zn42–O224, In20–O113, In21–O108, Zn44–O120 and In12–O108 change, so some of the functionals' spread may come from that. HSE06's start relaxed to another structure than r²SCAN's, with an atom over 0.7 Å away, so their reaction energies and the barriers from there can't be compared.", "HSE06": -0.2, "HISS": -0.2}, {"member": "a proton that strips its H", "note": "The step is H in the O vacancy + H on a nearby anion → the vacancy + H₂, in a cell of charge +2. In r²SCAN another route's start, with the reactants placed otherwise, lies 0.65 eV under this one's, so the barrier from there is that much higher.", "HSE06": 0.02, "HISS": -0.01, "r²SCAN": -0.05}], "agreement": {"margin": 0.05, "all methods": {"on_each_member's_sign": {"agree": 2, "disagree": 0, "too_close_to_tell": 1}, "on_each_pair's_order": {"agree": 3, "disagree": 0}}, "HISS against HSE06": {"on_each_member's_sign": {"agree": 2, "disagree": 0, "too_close_to_tell": 1}, "on_each_pair's_order": {"agree": 3, "disagree": 0}, "mean_difference": 0.0367, "mean_absolute_difference_as_percent_of_the_mean_size": 13.2, "mean_absolute_difference_in_changes_between_members_as_percent_of_their_mean_size": 13.4}, "r²SCAN against HSE06": {"on_each_member's_sign": {"agree": 1, "disagree": 0, "too_close_to_tell": 1}, "on_each_pair's_order": {"agree": 1, "disagree": 0}, "mean_difference": 0.01, "mean_absolute_difference_as_percent_of_the_mean_size": 14.7, "mean_absolute_difference_in_changes_between_members_as_percent_of_their_mean_size": 15.2}}}]}